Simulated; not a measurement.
{"formula": "AgZnGa4", "space_group": "P2/c", "property": "electric field gradients and quadrupole couplings", "method": {"name": "r²SCAN", "program": "dft", "known_error": "In our tests on 74 crystals, 83 quadrupole couplings of various elements lay typically 10% from the measured ones, and within 25% four times in five, though small ones can be far off."}, "notes": ["The gradients are for atoms at rest. Vzz is the tensor's principal value of largest size. A coupling is the size of eQVzz/h, for the isotope's tabulated quadrupole moment Q (Stone, IAEA, INDC(NDS)-0833, 2021). A site's number counts its element's sites in the structure's order."], "caution": "Some of these results are doubtful; see the notes after them.", "values": {"sites": {"Ag": {"Vzz_1e21_V_per_m2": 2.12, "asymmetry": 0.03}, "Zn": {"Vzz_1e21_V_per_m2": -2.54, "asymmetry": 0.36, "isotope": "67Zn", "quadrupole_coupling_size_MHz": 7.48, "highest_NQR_line_MHz": 2.19}, "Ga1": {"Vzz_1e21_V_per_m2": -5.62, "asymmetry": 0.21, "Vzz_axis": "at 30° to its shortest bond (to Ga)", "isotope": "69Ga", "quadrupole_coupling_size_MHz": 23.2, "highest_NQR_line_MHz": 11.7}, "Ga2": {"Vzz_1e21_V_per_m2": -6.54, "asymmetry": 0.1, "Vzz_axis": "at 31° to its shortest bond (to Zn)", "isotope": "69Ga", "quadrupole_coupling_size_MHz": 27.0, "highest_NQR_line_MHz": 13.5}}}, "structure": {"cell": {"a": 9.408, "b": 4.343, "c": 5.241, "beta": 103.82}, "sites": [["Ag", "2e", 0, 0.1246, 0.25], ["Zn", "2f", 0.5, 0.3808, 0.25], ["Ga", "4g", 0.1724, 0.3757, 0.948], ["Ga", "4g", 0.3413, 0.1256, 0.5741]], "relaxed_in": "r²SCAN", "starting_structure": "a calculated one from the Alexandria database"}, "ground_state": {"method": "r²SCAN", "program": "dft", "energy_above_hull_meV_per_atom": 114, "magnetic_order": "none"}, "notes_on_the_results": {"notes": ["By Löwdin's projections, Ga1's p orbital along the axis of Vzz holds 0.78 electrons, and the two across it 0.66 each on average; Ga2's p orbital along the axis of Vzz holds 0.88 electrons, and the two across it 0.69 each on average. These counts move charge from anions to cations, so they compare only between sites with like neighbours, and to about 0.03 electron. In our tests an imbalance of under 0.2 electron followed the gradient poorly.", "At Ag and Zn, a coarser mesh of k-points may change the gradient by up to a quarter, or by 0.04 × 10²¹ V/m² where it is small.", "The remaining notes are on the crystal's structure and ground state.", "The crystal's relaxation moved far from the starting structure."]}, "run_times": {"this_property": ["r²SCAN single point with electric field gradients, 2 runs (12 atoms): 15 s (432 k-points) and 22 s (960 k-points) on 16 vCPUs (AMD EPYC).", "r²SCAN single point (12 atoms, 432 k-points): 20 s on 16 vCPUs (AMD EPYC).", "Together these used 15 vCPU-minutes."]}}